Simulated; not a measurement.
{"formula": "Bi2Ga4O9", "space_group": "Pbam", "property": "the elastic constants, and the bulk, shear and Young's moduli", "method": {"name": "small strains, starting from the crystal as relaxed in r²SCAN", "program": "VASP 6.6.1", "run_in": "r²SCAN", "as_run": ["VASP strained the relaxed crystal, in r²SCAN."], "in_general": "The cell is strained slightly along each independent direction, its atoms are relaxed, and the elastic constants are read from the stresses, in the ground state's own method and magnetic order. The moduli are Hill's means for a dense polycrystal at 0 K. They say how a perfect crystal gives at first, and nothing of when it yields or breaks. Our DFT code, VASP or ABINIT gives the forces and stresses, and our own scripts fit the constants to them. Outside our DFT code they also relax the atoms, and they correct VASP's stress for its cutoff."}, "notes": ["VASP strained the relaxed crystal, in r²SCAN."], "structure": {"cell": {"a": 7.971, "b": 8.329, "c": 5.915}, "sites": [["Bi", "4g", 0.1747, 0.3291, 0], ["Ga", "4e", 0, 0, 0.2581], ["Ga", "4h", 0.149, 0.6634, 0.5], ["O", "2d", 0, 0.5, 0.5], ["O", "4g", 0.1478, 0.0682, 0], ["O", "4h", 0.132, 0.0929, 0.5], ["O", "8i", 0.1298, 0.7928, 0.243]], "relaxed_in": "r²SCAN", "starting_structure": "a measured one from the Crystallography Open Database"}, "values": {"bulk_modulus_in_GPa": 102, "shear_modulus_in_GPa": 57, "Young's_modulus_in_GPa": 145}, "notes_on_the_results": {"notes": ["Elastic constants in GPa (atoms relaxed under strains of about 1%, x along a and y in the plane of a and b): C₁₁ = 138, C₁₂ = 74.4, C₁₃ = 59.5, C₂₂ = 164, C₂₃ = 71.3, C₃₃ = 223, C₄₄ = 68.8, C₅₅ = 45.0, C₆₆ = 77.4.", "A polycrystal, by Hill's mean: bulk modulus 102 GPa, shear modulus 57.2 GPa, Young's modulus 145 GPa, Poisson's ratio 0.26."]}, "run_times": {"this_calculation": ["The learned potential PET-OMat, finite-difference Hessian to precondition DFT's relaxation, 7 runs (30 atoms): 11 to 17 s each on 4 vCPUs (AMD EPYC), summing to 1.8 min.", "VASP, r²SCAN relaxation in a fixed cell for the elastic constants, 7 runs (30 atoms, 48 k-points): from 22 min (2 steps) to 48 min (4 steps) on 16 vCPUs, summing to 3.9 h.", "Together these used 63 vCPU-hours."]}}